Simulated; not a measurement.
{"formula": "Ti2IrPdGa2", "space_group": "P-6m2", "property": "Bader charges", "method": {"name": "r²SCAN, with Bader's analysis of the density", "program": "our DFT code", "known_error": "In our tests on over 100 crystals, our DFT code's and VASP's mean charges of an element differed by 0.01 e in the median, and by about 0.3 e at most, in perchlorates, where our DFT code's match a calculation with all the electrons."}, "notes": ["Sites are numbered by element in the order of the structure's list, and are given only where an element's atoms differ by 0.05 e or more.", "A Bader charge is not an oxidation state: in a salt it's usually smaller, and in an alloy it also counts how the atoms share the space.", "Our own script averages the atoms' charges, and gives any maximum of the density on a bond between two like atoms of a non-metal or metalloid to those atoms.", "Electrons between the atoms, as in an electride, count as an atom's unless the density has a maximum there.", "The values leave out spin–orbit coupling."], "caution": "The crystal's structure or ground state is in some doubt; see the notes after the results.", "structure": {"cell": {"a": 4.378, "c": 5.411}, "sites": [["Ti", "2g", 0, 0, 0.2374], ["Ir", "1c", "1/3", "2/3", 0], ["Pd", "1f", "2/3", "1/3", 0.5], ["Ga", "1d", "1/3", "2/3", 0.5], ["Ga", "1e", "2/3", "1/3", 0]], "relaxed_in": "r²SCAN", "starting_structure": "a calculated one from the Open Quantum Materials Database"}, "values": {"mean_charges_e": {"Ti": 1.32, "Ir": -1.7, "Pd": -1.1, "Ga": 0.09}, "charges_of_unlike_sites_e": {"Ga1": 0.02, "Ga2": 0.15}, "mean_basin_volumes_Å3": {"Ti": 10.4, "Ir": 22.3, "Pd": 19.5, "Ga": 13.6}}, "ground_state": {"method": "r²SCAN", "program": "our DFT code", "energy_above_hull_meV_per_atom": 48, "magnetic_order": "antiferromagnetic"}, "notes_on_the_results": {"notes": ["The remaining notes are on the crystal's structure and ground state.", "Only some starts reach its moments, and DFT often gives such a metal moments that the real one lacks, so this one's may not be real."]}, "run_times": {"this_property": ["Our DFT code, r²SCAN single point with Bader charges (24 atoms, 360 k-points, spin-polarised): 2.9 min on 16 vCPUs (AMD EPYC)."]}}